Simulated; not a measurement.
{"formula": "YAgTe2", "space_group": "P-42_1m", "property": "point defect", "of": {"defect": "interstitial H"}, "method": {"name": "r²SCAN+rVV10 supercell at one k-point, searched from several starting structures in PBEsol, corrected for its size, and set against HSE06's band edges", "program": "VASP 6.6.1, with our DFT code for the band edges and the permittivity, and pydefect 0.10.1 for the correction", "known_error": "Hydrogen's levels were 0.07 eV from measured ones on average in eight semiconductors; formation energies were 0.5 eV off for Schottky and Frenkel pairs, nearly all in halides, and a like calculation of neutral oxygen vacancies was 0.8 eV off."}, "notes": ["Charges from +1 to −1 were calculated, in a supercell of 48 atoms whose images lie 10.1 Å apart. There, at one mean-value k-point, away from Γ, VASP relaxed ten defect structures with PBEsol, and then, with r²SCAN+rVV10, the best at each charge that the defect held. A relaxation stops, often at its first step in the second functional, once it is predicted to gain under 4 meV more in the first or 8 meV in the second, and that gain is counted. One that runs out of steps may have up to 50 meV left. The size correction (after Kumagai and Oba) uses a static permittivity of 16.3 to 17.8 by axis.", "H₂ is taken as no richer than at 1000 K and 1 bar, and all else is at 0 K.", "Only its likeliest places were calculated, so a lower one may have been missed. Only the nearest neighbours are listed, so longer bonds may be left out.", "The remaining notes are on the crystal's structure and ground state.", "r²SCAN+rVV10 puts Cu's and Ag's filled d levels too high, so such a compound's gap is typically 0.6 to 1.1 eV too narrow, and can close."], "caution": "The crystal's structure or ground state is in some doubt; see the notes after the results.", "structure": {"cell": {"a": 7.114, "c": 4.633}, "sites": [["Ag", "2a", 0, 0, 0], ["Y", "2c", 0, 0.5, 0.2001], ["Te", "4e", 0.2026, 0.7026, 0.7129]], "relaxed_in": "r²SCAN+rVV10", "starting_structure": "a calculated one from the Materials Project"}, "values": {"host_band_gap_eV": 1.45, "stable_charges": [1, -1], "transition_levels": [{"charges": "+1/-1", "above_valence_band_eV": 0.66, "below_conduction_band_eV": 0.79}], "formation_energy_with_fermi_level_at_valence_band_top_eV": {"+1": 1.32, "0": 2.09, "-1": 2.64}, "formation_energy_with_fermi_level_in_mid_gap_eV": 1.91, "growth_for_these_energies": {"favours_the_defect": "most", "chemical_potentials_from_elements_at_0_K_eV": {"H": -0.71}, "in_equilibrium_with": ["H₂ gas at 1000 K and 1 bar"]}, "capture_of_a_carrier": {"charge_before": 0, "captures": "hole", "zero_phonon_line_eV": 0.77, "relaxation_energy_eV": 0.67, "mean_phonon_energy_meV": null, "huang_rhys_factor": null, "classical_barrier_to_nonradiative_capture_eV": null, "emission_peak_if_radiative_eV": null, "emission_width_at_300_K_eV": null}}, "ground_state": {"method": "r²SCAN+rVV10", "program": "our DFT code", "energy_above_hull_meV_per_atom": 2, "magnetic_order": "none"}, "notes_on_the_results": {"notes": ["Aligned by the mean electrostatic potential, HSE06's valence-band top lies 0.23 eV below r²SCAN+rVV10's, and its conduction-band bottom 0.15 eV above r²SCAN+rVV10's, whose gap is 1.06 eV with the supercell's settings. These values leave out spin–orbit coupling, which narrows the ground state's gap by 0.03 eV. Unless it is said below, a deep level stays put while those edges move, so its depth changes by that edge's shift.", "The level (+1/−1) takes more than one electron at once (negative U), and there the charge 0 lies 0.11 eV higher.", "At a charge of +1, it has 1 Te at 1.76 Å and 1 Ag at 2.00 Å. At a charge of −1, it has 1 Ag at 1.82 Å and 1 Y at 1.98 Å.", "At a charge of 0 the defect can capture a hole from the valence-band top, which frees 0.77 eV. The atoms then rearrange, by 10.9 amu^½ Å in mass-weighted distance, and give 0.67 eV to phonons, so the emission peaks at 0.10 eV. Of that relaxation, 0.02 eV is the correction for the cell's size, mostly for the ions' polarisation beyond it. The motion and its forces are only those within the cell. An atom moves by 1.5 Å or more, so that distance is too long if a like site lies nearer. By the forces that set off that motion, the phonons' mean energy is 31 meV, and so the Huang–Rhys factor is 21. That makes the band 0.34 eV wide at half its height in the cold, and 0.46 eV at 300 K. The two states' parabolas cross 0.00 eV up, which is the classical barrier to capture without light. Any error in HSE06's gap passes into these energies. This capture is at the level (+1/0), 0.77 eV above the valence-band top and 0.68 eV below the conduction-band bottom. That isn't among the levels above, since the state at a charge of 0 misses being stable by 0.11 eV where it comes nearest. In that state, with one unpaired electron and 55% of the atoms' spin on one Ag, one H, one Y and one Te, it has 1 Ag at 1.77 Å and 1 Y at 2.17 Å. One pair of parabolas doesn't describe so long a move, so the phonons' energy, the Huang–Rhys factor and the barrier can't be trusted. By these energies so much of what the capture frees goes to phonons that it would hardly give light, so its peak and width are only for information. In our tests in GaN, this method's emission peaks were 0.15 to 0.9 eV too low.", "The remaining notes are on the crystal's structure and ground state.", "Only estimates put some other structures of this formula higher, so one may still be lower. They rest on stored DFT results in our DFT code's r²SCAN, shifted by a fit to the scale of our DFT code's r²SCAN+rVV10. Only the shift depends on structures that a learned potential relaxed."]}, "run_times": {"this_property": ["Our DFT code, r²SCAN single point, 2 runs (8 atoms): 10 s (48 k-points) and 25 s (160 k-points) on 4 vCPUs.", "Our DFT code, r²SCAN single point with band energies, 5 runs (8 atoms): from 9 s (48 k-points, bands at 6 k-points) to 16 s (48 k-points, bands at 46 k-points) on 4 vCPUs, summing to 64 s.", "Our DFT code, HSE06 single point with band energies (8 atoms, 64 k-points, bands at 2 k-points): 65 s on 16 vCPUs (AMD EPYC).", "Our DFT code, r²SCAN DFPT Γ-point phonons, permittivity and Born charges with their ground state (8 atoms, 90 k-points, further k-points of its own for the field's response): 65 s on 16 vCPUs (AMD EPYC).", "pydefect, finite-size charge corrections, 12 runs: 2 to 3 s each on 4 vCPUs, summing to 26 s.", "Its runs, timed or not, include those on the perfect crystal, and any on an element, but not those behind its hull of competing phases."]}}